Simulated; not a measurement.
{"step": "Al(CH3)2* + RuCl2(CO)3* → Al(CH3)2Cl* + RuCl(CO)3*", "face": "RuAl(110)", "about": "Part of a network of reactions for the thermal atomic layer deposition of RuAl on itself. The slab was cut from the crystal at rev-vdW-DF2's lattice (a = 2.993 Å), and is 6.3 Å thick, with its lowest 50% of atoms held and Al and Ru outermost. In rev-vdW-DF2 its surface energy is 42% above that of the lowest face that was tried, (100), at chemical potentials midway between those of the film's equilibria with its two neighbouring solids. In rev-vdW-DF2's tests of this slab with Cl, CO and an adatom, a finer k-mesh than the energies' moved an energy of adsorption by up to 0.007 eV (0.4%), a wider cell (where the site was the same) by 0.01 eV (0.6%), and more held layers by 0.05 eV (2.7%), where the percentages are of those energies' mean size. The clean slab has no moment in rev-vdW-DF2, but r²SCAN+rVV10 has a magnetic state that is 1 meV an atom lower, which isn't used.", "method": "Plane-wave PAW DFT in our DFT code. rev-vdW-DF2 made the structures and vibrations, from starts that learned potentials proposed, and r²SCAN+rVV10, optB88-vdW and RPBE are single points on those structures. optB88-vdW is close kin to rev-vdW-DF2, so their agreement shows little, and RPBE has no dispersion, so it binds large fragments too weakly. A star marks what is adsorbed. Each fragment is alone in its cell on a clean face, where a film that grows is crowded and rough. Energies are electronic, with no zero-point energy unless they say so. The slab is Al56Ru56, with its lowest 56 atoms held, in a cell of 1.77 nm² by 25 Å, with a dipole correction. Its k-mesh is 2×2 shifted for structures and 3×3 shifted for energies, which are extrapolated from a Gaussian smearing of 0.2 eV. Each energy had a search for lower electronic states. rev-vdW-DF2's also tested for a magnet, and the other methods have spin only where it found one. Wavenumbers are with the slab held still, so by the reduced mass the stretch of a bond to one of its atoms is too low, by up to about half where that atom is much the lighter. Reactants and products are each at their lowest found, and apart, from runs that aren't among those timed here. For a metal complex that any cycle doses, a whole silane, H2, O2, O3 and N2O, that is only among the forms in which it lands from the gas. Atoms count as bonded within 1.22 times the sum of their covalent radii plus 0.1 Å, and hollows of different stacking aren't told apart.", "search": "The learned potential PET-MAD began 36 scans and 80 guesses with the bonds half made, and refined the lowest, which it also tried at 24 other places. Another learned potential climbed from 32 copies of the lowest tops. DFT tried 2 of the lowest paths, and a lower one may exist. Moves between sites and conformers are taken to be faster than the step. One calculator jumped between all these structures, which is the likely cause of any warning on its trajectory's energy.", "known_errors": ["Against 15 barriers of small molecules on Ru, Rh, Ir and NiAl, derived from measurements (three are those of functionals that match molecular beams, one of them RPBE), the mean absolute error was 0.41 eV (46% of the mean size) in rev-vdW-DF2, 0.50 (55%) in r²SCAN+rVV10, 0.35 (39%) in optB88-vdW and 0.16 (18%) in RPBE. On average rev-vdW-DF2 put the 7 from the gas 0.56 eV (77%) too low, the 5 splittings on the surface 0.29 eV (31%) too low and the 3 recombinations 0.28 eV (22%) too high. In rev-vdW-DF2, 29 differences between them of over 0.2 eV (0.87 on average) were 58% off, and 86% had the right sign. So rev-vdW-DF2 missed our pass mark (0.2 eV and 25%, with differences under 50% off and 85% right in sign). RPBE met it. Trends between faces are barely tested. No measured case had a halogen, a precursor or a large ligand, or was on Mo or a silicide.", "In all 26 whole reactions that were checked against tabulated enthalpies (of metal halides, carbonyls and RuO₄), all four methods put the way from the gaseous precursor to the film too far uphill, by a mean 1.6 to 1.9 eV a molecule (47% to 57% of the mean size). Their spread doesn't show this error, and how it's shared among the steps is unknown.", "A random 162 steps were searched again on PET-MAD alone, about three times as hard and from another seed. In rev-vdW-DF2 its top was over 0.1 eV lower (about 14% of a typical barrier) in 24, and that much higher in 11. Only 10 of the lower ones were converged saddles that lead to the products, and those were at most 0.5 eV lower.", "As a test of the program alone, VASP made r²SCAN+rVV10 single points on the same structures for 1099 steps of smaller fragments without spin. Its barriers differed from our DFT code's by a mean 0.004 eV (0.6% of their mean size), and by at most 0.03."], "outcome": "The top is a saddle that was converged on DFT's forces, with a negative curvature along its mode. DFT relaxations from its two sides gave the structures before and after it. Those could stop at 0.05 eV/Å, so either may be a shelf and no true minimum. It's the highest point of a path of several stages, not all of which DFT followed.", "reaction_energy_eV": {"rev-vdW-DF2": -0.67, "r²SCAN+rVV10": -0.76, "optB88-vdW": -0.67, "RPBE": -0.49, "range": "0.27 eV, 42% of their mean size (0.09 eV without RPBE)", "signs": "agree"}, "in_rev-vdW-DF2": {"apart": {"Al(CH3)2*": "Al to 2 Al and 2 Ru; C to 1 Ru", "RuCl2(CO)3*": "Ru to 2 Al and 2 Ru; C to 1 Al and 2 Ru (×2); O to 1 Ru (×2); Cl to 2 Ru (×2)", "Al(CH3)2Cl*": "Al to 1 Al and 2 Ru; C to 1 Ru; Cl to 1 Ru", "RuCl(CO)3*": "Ru to 2 Al and 2 Ru; C to 1 Al and 2 Ru (×3); O to 1 Ru (×2); Cl to 2 Ru"}, "along_the_path": {"before": {"eV_against_the_top_on_the_structures_mesh": -0.57, "parting_Ru10–Cl17_Å": 2.54, "forming_Al1–Cl17_Å": 2.28, "bonded": "Al to 1 Al and 2 Ru; C to 1 Ru; Ru to 1 Al and 2 Ru; C to 1 Al and 2 Ru; O to 1 Al (×3); C to 2 Al and 1 Ru; C to 1 Al and 1 Ru"}, "top": {"eV_against_the_top_on_the_structures_mesh": 0.0, "parting_Ru10–Cl17_Å": 3.19, "forming_Al1–Cl17_Å": 2.2, "bonded": "Al to 1 Al and 1 Ru; H to 1 Ru; C to 1 Ru; Ru to 1 Al and 2 Ru; C to 1 Al and 2 Ru; O to 1 Al (×3); C to 2 Al and 1 Ru (×2)"}, "after": {"eV_against_the_top_on_the_structures_mesh": -0.06, "parting_Ru10–Cl17_Å": 3.95, "forming_Al1–Cl17_Å": 2.16, "bonded": "Al to 2 Al and 2 Ru; C to 1 Ru (×2); H to 1 Ru; Ru to 1 Al and 2 Ru; C to 1 Al and 2 Ru; O to 1 Al (×3); C to 2 Al and 1 Ru (×2)"}}, "at_the_top": {"bonds_to_the_slab_Å": {"Al1–Al(s)": [2.69], "Al1–Ru(s)": [2.71], "H4–Ru(s)": [1.98], "C6–Ru(s)": [2.45], "Ru10–Ru(s)": [2.77, 2.77], "Ru10–Al(s)": [3.13], "C11–Ru(s)": [2.11, 2.17], "C11–Al(s)": [2.14], "O12–Al(s)": [1.93], "C13–Ru(s)": [1.97], "C13–Al(s)": [2.35, 2.5], "O14–Al(s)": [2.04], "C15–Ru(s)": [1.98], "C15–Al(s)": [2.35, 2.53], "O16–Al(s)": [2.05]}, "own_bonds_Å": {"Al1–C2": 2.01, "C2–H4": 1.14, "Al1–C6": 2.02, "Ru10–C11": 1.93, "C11–O12": 1.28, "Ru10–C13": 1.96, "C13–O14": 1.26, "Ru10–C15": 1.97, "C15–O16": 1.26, "Al1–Cl17": 2.2, "Ru10–Cl18": 2.24}, "bader_charge_e": -2.39, "bader_charges_e": {"Al1": 2.16, "C2": -0.71, "C6": -0.72, "Ru10": 0.83, "C11": 0.19, "O12": -1.22, "C13": 0.3, "O14": -1.23, "C15": 0.33, "O16": -1.22, "Cl17": -0.78, "Cl18": -0.44}, "work_function_eV": {"clean": 4.91, "with_it": 5.35}, "d_band_centre_of_the_bonded_atoms_when_clean_eV": -0.83, "largest_move_of_a_slab_atom_Å": 0.32, "wavenumbers_cm-1": "33i 38 62 67 71 86 99 104 125 131 144 151 164 178 184 186 208 243 261 268 276 301 325 379 388 398 412 416 432 443 447 508 531 566 577 620 659 667 700 1164 1249 1273 1303 1324 1372 1382 1393 1404 2499 2734 2936 2937 3009 3022"}}, "notes": ["Whatever has over nine atoms other than H is in a wider cell than the rest. Each energy is taken against its own cell's clean slab."], "run_times": ["a search for a fragment's poses with the learned potential PET-MAD (121 atoms): 738 s on 16 vCPUs (Intel Xeon).", "a search for a step's saddles with the learned potential PET-MAD (130 atoms): 6,009 s on 16 vCPUs (AMD EPYC).", "rev-vdW-DF2 search for a saddle and its ends in our DFT code, with the learned potential PET-MAD choosing the steps (130 atoms): 2,105 s on 16 vCPUs (Intel Xeon).", "rev-vdW-DF2 relaxation of a slab in our DFT code (112 atoms): 59 s on 16 vCPUs (Intel Xeon).", "rev-vdW-DF2 single point on a slab in our DFT code, with a search for lower electronic states, 3 runs (112 to 130 atoms): 43 to 1,091 s each on 16 vCPUs (AMD EPYC, Intel Xeon).", "r²SCAN+rVV10 single point on a slab in our DFT code, with a search for lower electronic states, 2 runs (112 to 130 atoms): 177 to 374 s each on 16 vCPUs (AMD EPYC).", "optB88-vdW single point on a slab in our DFT code, with a search for lower electronic states, 2 runs (112 to 130 atoms): 193 to 302 s each on 16 vCPUs (Intel Xeon).", "RPBE single point on a slab in our DFT code, with a search for lower electronic states, 2 runs (112 to 130 atoms): 69 to 78 s each on 16 vCPUs (AMD EPYC).", "searches for saddles and their ends with a learned potential, and not DFT (130 atoms): 16 s on one shared H100.", "rev-vdW-DF2 force constants of an adsorbate by finite differences in our DFT code, 3 runs (130 atoms): 780 to 1,361 s each on 16 vCPUs (AMD EPYC)."]}